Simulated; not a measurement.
{"formula": "YAlO3", "space_group": "P6_3/mmc", "property": "a U for most anions' p and metals' d shells, and the gap", "method": {"name": "ACBN0, starting from the crystal as relaxed in r²SCAN", "program": "Octopus 16.4; Quantum ESPRESSO 7.5", "run_in": "PBEsol+U by ACBN0", "as_run": ["Octopus calculated a U, less its J, for each shell below, from its own orbitals and occupations by ACBN0, self-consistently in PBEsol, without spin or spin–orbit coupling and with no atom moved."], "by_quantity": ["band gap: PBEsol with ACBN0's U's"], "in_general": "ACBN0 gives most anions' p shells and most metals' filled or filling d shells a U, from their Hartree–Fock energy, self-consistently in PBEsol without spin–orbit coupling. Its orbitals aren't orthogonalised, which can change gaps by 1 eV. A magnet starts from its ground state's order, and its orbitals' states aren't searched. On 67 crystals, four magnetic, our tests missed measured gaps by 0.5 eV on average, and by up to 2.4. Octopus calculates the U's and the bands, and Quantum ESPRESSO checks the gap with the same U's. Our own scripts read the gaps from them.", "caveats": ["This hexagonal YAlO₃ follows an early report. A later study finds that compound to hold carbonate."]}, "notes": ["Octopus calculated a U, less its J, for each shell below, from its own orbitals and occupations by ACBN0, self-consistently in PBEsol, without spin or spin–orbit coupling and with no atom moved.", "The band edges were sought on the k-mesh, and at the ground state's own edges and nearest valleys."], "values": {"band_gap_by_ACBN0_in_eV": 6.5, "mean_U_of_the_most_electronegative_anion's_p_shell_by_ACBN0_in_eV": 8.9}, "structure": {"cell": {"a": 3.456, "c": 11.365}, "sites": [["Y", "2a", 0, 0, 0], ["Al", "2c", "1/3", "2/3", 0.25], ["O", "2b", 0, 0, 0.25], ["O", "4f", "1/3", "2/3", 0.0916]], "relaxed_in": "r²SCAN", "starting_structure": "a calculated one from the Materials Project"}, "notes_on_the_results": {"notes": ["Hubbard U: Y 4d 0.35, O1 2p 9.78 and O2 2p 8.47 eV. No other shell gets one. A state counts towards a U by its share on that shell, so the U is smaller, often by half, where the shell's band mixes with another.", "Band gap: those U's give 6.50 eV (Quantum ESPRESSO, which checks it, gives 6.55 eV). It is indirect, and the least direct one is 7.03 eV. In plain PBEsol, on the same structure, the gap is 3.58 eV."]}, "run_times": {"this_calculation": ["Octopus, PBEsol ACBN0 self-consistent DFT+U ground state with a second run without U (10 atoms, 32 k-points, 20×20×68 real-space grid): 4.5 min on 16 vCPUs (Intel Xeon)."]}}